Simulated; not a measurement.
{"formula": "Tl2TeI6", "space_group": "P2_1/c", "property": "relaxed structure and ground state", "method": {"name": "r²SCAN+rVV10", "program": "dft", "spin_orbit_shift_from": {"band gap": "r²SCAN+rVV10+SOC", "formation energy": "r²SCAN+rVV10+SOC"}, "in_general": "The crystal is relaxed with density functional theory in a plane-wave PAW code, using r²SCAN+rVV10, with spin. That is r²SCAN, a meta-GGA functional, with the nonlocal rVV10 term for dispersion forces. DFT starts from a learned potential's guess (PET-MAD or PET-OMat) where that lies near the starting structure, and from the starting structure too where the guess goes far. A few collinear magnetic orders are tried wherever a moment survives, and the relaxation keeps the starting symmetry unless such an order lowers it. All this is at 0 K, for perfectly ordered crystals, without zero-point energy, spin–orbit coupling or a Hubbard U.", "caveats": ["The edges weren't searched for, so the gap with spin–orbit coupling may be narrower."]}, "structure": {"cell": {"a": 7.682, "b": 8.34, "c": 13.541, "beta": 123.75}, "sites": [["Tl", "4e", 0.2903, 0.096, 0.753], ["Te", "2a", 0, 0, 0], ["I", "4e", 0.1619, 0.0061, 0.2553], ["I", "4e", 0.2266, 0.6947, 0.0394], ["I", "4e", 0.3616, 0.1917, 0.0443]], "relaxed_in": "r²SCAN+rVV10", "starting_structure": "a measured one from the Crystallography Open Database", "before_relaxation": {"space_group": "P2_1/c", "cell": {"a": 7.765, "b": 8.174, "c": 13.756, "beta": 124.2}, "sites": [["Tl", "4e", 0.2902, 0.0815, 0.7551], ["Te", "2a", 0, 0, 0], ["I", "4e", 0.1817, 0.0024, 0.2526], ["I", "4e", 0.2366, 0.7084, 0.025], ["I", "4e", 0.3555, 0.1926, 0.0439]]}}, "values": {"volume_Å3_per_atom": 40.07, "density_g_per_cm3": 5.98, "formation_energy_eV_per_atom": -0.425, "cohesive_energy_eV_per_atom": 2.2, "band_gap_eV": 1.67, "least_direct_gap_eV": 1.78, "formation_energy_with_spin_orbit_eV_per_atom": -0.38, "band_gap_with_spin_orbit_eV": 1.47, "magnetic_order": "none"}, "measured": ["Measured at an unlisted temperature: a = 7.765 Å, b = 8.174 Å, c = 13.756 Å and β = 124.20° (Journal of Alloys and Compounds 367, 115, 2004; COD 1533514). The relaxed volume is 0.1% smaller. In the measured cell, the relaxed fractional coordinates put every atom within 0.28 Å of its measured place."], "notes_on_the_results": {"notes": ["Relaxed Tl₂TeI₆: space group P2_1/c, 18 atoms in the primitive cell, 40.07 Å³ per atom, 5.98 g/cm³", "Neighbours: Tl has 8 I at 3.47 to 3.83 Å [1 more I at 4.36 Å]. Te has 6 I (2 at 2.95 and 4 at 2.96 Å) [TeI₆ octahedron]. I1 has 1 Te at 2.95 Å and 2 Tl at 3.47 and 3.52 Å. I2 has 1 Te at 2.96 Å and 3 Tl (1 at 3.59, 1 at 3.62 and 1 at 3.83 Å). I3 has 1 Te at 2.96 Å and 3 Tl (1 at 3.51, 1 at 3.63 and 1 at 3.75 Å).", "DFT ends in this structure both from the starting structure and from a learned potential's guess.", "Formation energy: −0.425 eV per atom, from hcp Tl (space group P6_3/mmc), trigonal Te (space group P3_121) and solid I₂ (space group Cmce).", "Magnetism: no moments survive from a start with parallel spins.", "Band gap (r²SCAN+rVV10): 1.67 eV, indirect, from a point near k = (0.08, 0.19, −0.26) to the zone-boundary point k = (0.5, 0, 0). The least direct gap is 1.78 eV, at the zone-boundary point k = (0.5, 0, 0). Here k is in the reciprocal axes of the conventional cell.", "Band gap in r²SCAN+rVV10, with spin–orbit coupling: 1.47 eV, against 1.67 eV without it. The edges weren't searched for, so the gap with it may be narrower. With it the least direct gap is 1.54 eV.", "In r²SCAN+rVV10 the coupling raises the formation energy by 0.045 eV per atom, to −0.380."]}, "run_times": {"this_calculation": ["r²SCAN+rVV10 single point, 2 runs (18 atoms, spin-polarised): 13 s (18 k-points) and 16 s (12 k-points) on 16 vCPUs (Intel Xeon).", "r²SCAN+rVV10 single point (18 atoms, 12 k-points): 20 s on 4 vCPUs (AMD EPYC).", "r²SCAN+rVV10 relaxation, 4 runs (18 atoms): from 21 s (8 k-points, 5 steps) to 41 s (12 k-points, 4 steps) on 16 vCPUs, summing to 2.0 min.", "r²SCAN+rVV10 single point with band energies, 3 runs (18 atoms, 18 k-points): from 12 s (bands at 17 k-points) to 1.9 min (bands at 64 k-points) on 16 vCPUs, summing to 2.4 min.", "r²SCAN+rVV10+SOC single point with band energies (18 atoms, 12 k-points, bands at 14 k-points): 26 s on 16 vCPUs (Intel Xeon).", "Together these used 87 vCPU-minutes."]}}